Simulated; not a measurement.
{"formula": "Sc2TeS2", "space_group": "Immm", "property": "point defect", "of": {"defect": "Te on S's site"}, "method": {"name": "r²SCAN+rVV10 supercell at one k-point, searched from several starting structures in PBEsol, corrected for its size, and set against HSE06's band edges", "program": "VASP 6.6.1, with our DFT code for the band edges and the permittivity, and pydefect 0.10.1 for the correction"}, "notes": ["Charges from +4 to −2 were calculated, in a supercell of 50 atoms whose images lie 10.9 Å apart. There, at one mean-value k-point, away from Γ, VASP relaxed 24 defect structures with PBEsol, and then, with r²SCAN+rVV10, the best at each charge that the defect held. A relaxation stops, often at its first step in the second functional, once it is predicted to gain under 4 meV more in the first or 8 meV in the second, and that gain is counted. One that runs out of steps may have up to 50 meV left. The size correction (after Kumagai and Oba) uses a static permittivity of 17 to 24 by axis.", "The remaining notes are on the crystal's structure and ground state.", "Without spin–orbit coupling, a narrow gap in r²SCAN+rVV10 of a compound of Sb, Te, Hg or Tl can be too wide as well as too narrow."], "structure": {"cell": {"a": 3.9, "b": 5.079, "c": 12.531}, "sites": [["Sc", "4i", 0, 0, 0.1707], ["Te", "2b", 0, 0.5, 0.5], ["S", "4j", 0.5, 0, 0.3044]], "relaxed_in": "r²SCAN+rVV10", "starting_structure": "a calculated one, made by putting other elements into a structure from the Materials Project or the Crystallography Open Database and relaxing it with the learned potential PET-OMat"}, "values": {"host_band_gap_eV": 1.53, "stable_charges": [0], "transition_levels": [], "formation_energy_with_fermi_level_at_valence_band_top_eV": {"+4": 0.95, "+3": 1.0, "+2": 0.71, "+1": 0.43, "0": 0.4}, "formation_energy_with_fermi_level_in_mid_gap_eV": 0.4, "growth_for_these_energies": {"favours_the_defect": "most", "chemical_potentials_from_elements_at_0_K_eV": {"Te": 0.0, "S": -1.29}, "in_equilibrium_with": ["the phases into which the crystal would decompose, in its place", "solid Sc₂S₃ from the Materials Project", "solid Sc₂Te₃ from the Materials Project"]}}, "ground_state": {"method": "r²SCAN+rVV10", "program": "our DFT code", "energy_above_hull_meV_per_atom": 25, "magnetic_order": "none"}, "notes_on_the_results": {"notes": ["Aligned by the mean electrostatic potential, HSE06's valence-band top lies 0.19 eV below r²SCAN+rVV10's, and its conduction-band bottom 0.28 eV above r²SCAN+rVV10's, whose gap is 1.05 eV with the supercell's settings. These values leave out spin–orbit coupling, which narrows the ground state's gap by 0.08 eV. Unless it is said below, a deep level stays put while those edges move, so its depth changes by that edge's shift.", "The defect is neutral at every Fermi level, with no level in the gap. No positive state was found to be stable in the gap (though the crossing (+1/0) lies only 0.04 eV inside the valence band).", "At a charge of 0, it has 4 Sc at 2.74 to 2.92 Å, where S had 4 Sc at 2.57 Å, and lies 0.5 Å off the site.", "At a charge of +2 it or the atoms near it can rearrange, but the best such structure that was found misses being stable by 0.31 eV where it comes nearest: it has 3 Sc at 2.81 to 3.14 Å and 1 Te at 2.84 Å, where S had 4 Sc at 2.57 Å (of which 1 Sc is now 3.53 Å away), and lies 0.9 Å off the site.", "These energies put the crystal 25 meV per atom above its competing phases of other formulas, which is within the functional's error, so it is taken as level with them, which narrows the chemical potentials' range or fixes them.", "The size correction reaches 1.8 eV, so the energy at a charge of +4 is less sure. An electron that might trap itself beside it wasn't sought. Only the nearest neighbours are listed, so longer bonds may be left out."], "on_the_method": {"known_error": "This sort of defect wasn't checked systematically, but donors' levels deeper than 0.1 eV were 0.4 eV from measured ones on average, and anion vacancies' 0.6 eV; formation energies were 0.5 eV off for Schottky and Frenkel pairs, nearly all in halides, and a like calculation of neutral oxygen vacancies was 0.8 eV off."}}, "run_times": {"this_property": ["Our DFT code, r²SCAN single point, 2 runs (5 atoms): 5 s (72 k-points) and 12 s (320 k-points) on 4 vCPUs (AMD EPYC).", "Our DFT code, r²SCAN single point with band energies, 3 runs (5 atoms, 72 k-points): from 7 s (bands at 12 k-points) to 46 s (bands at 109 k-points) on 4 vCPUs, summing to 61 s.", "Our DFT code, HSE06 single point with band energies (5 atoms, 144 k-points, bands at 6 k-points): 1.8 min on 16 vCPUs (Intel Xeon).", "Our DFT code, r²SCAN single point with band energies (5 atoms, 243 k-points, bands at 4 k-points): 4 s on 4 vCPUs (AMD EPYC 9R45).", "Our DFT code, r²SCAN DFPT Γ-point phonons, permittivity and Born charges with their ground state (5 atoms, 144 k-points, 576-point k-mesh for the density and further k-points of its own for the field's response): 1.9 min on 4 vCPUs (Intel Xeon Platinum 8375C).", "pydefect, finite-size charge corrections, 32 runs: 2 to 6 s each on 4 vCPUs, summing to 1.7 min.", "Its runs, timed or not, include those on the perfect crystal, and any on an element, but not those behind its hull of competing phases."]}}